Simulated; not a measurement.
{"formula": "PbLu2F8", "space_group": "C2/m", "property": "refractive index and optical absorption", "method": {"name": "r²SCAN by independent particles, moved to HSE06's gap, without excitons, local fields, phonons or spin–orbit coupling", "program": "dft", "known_error": "In our tests on 54 crystals with direct gaps over 1.2 eV, it missed the refractive index measured below the gap by 3% on average, while Abbe numbers were about a quarter too high, and absorption near the edge was often only half the measured."}, "notes": ["If p, d or f levels of Pb form a band edge, spin–orbit coupling mixes them, which can brighten a weak or forbidden transition, though not one that parity forbids, and can shrink the spread between polarisations.", "r²SCAN puts lutetium's filled 4f level too high, so it may form the valence top here or mix into it, where a real crystal's doesn't.", "The onsets share the error of HSE06's gap. In our tests on ten halides of Tl or Pb, HSE06 without spin–orbit coupling missed the measured gap by 0.3 eV on average, either way.", "In our tests on five halides of Tl or Pb, HSE06's gap with the coupling was 0.4 to 1.0 eV narrower than the measured one.", "Coordinates of k are in the reciprocal axes of the conventional cell.", "The remaining notes are on the crystal's structure and ground state.", "Without spin–orbit coupling, the gap in r²SCAN of a halide of Tl or Pb is typically about 10% too narrow.", "With spin–orbit coupling a gap in r²SCAN is usually too narrow, so it needn't be nearer the real one than the gap without."], "caution": "Some of these results are doubtful; see the notes after them.", "structure": {"cell": {"a": 6.822, "b": 10.165, "c": 4.18, "beta": 100.9}, "sites": [["Pb", "2a", 0, 0, 0], ["Lu", "4h", 0, 0.3223, 0.5], ["F", "4g", 0, 0.254, 0], ["F", "4i", 0.3866, 0, 0.2148], ["F", "8j", 0.1894, 0.138, 0.5708]], "relaxed_in": "r²SCAN", "starting_structure": "a calculated one, made by putting other elements into a structure from the Materials Project or the Crystallography Open Database and relaxing it with the learned potential PET-OMat"}, "values": {"refractive_index_at_long_wavelengths": 1.68, "electronic_permittivity": 2.81, "refractive_index_at_589_nm": 1.69, "refractive_index_at_589_nm_by_polarisation": {"at 25° from c": 1.68, "at 14° from a": 1.69, "along b": 1.7}, "birefringence_at_long_wavelengths": 0.021, "birefringence_at_589_nm": 0.022, "abbe_number": 66, "onset_of_direct_absorption_at_1_per_μm_eV": 7.47, "onset_above_band_gap_eV": 0.09, "onset_of_direct_absorption_at_10_per_μm_eV": 7.76, "direct_absorption_at_589_nm_per_μm": 0, "efficiency_of_an_ideal_solar_cell_0.5_μm_thick_by_direct_absorption_percent": 0.0}, "ground_state": {"method": "r²SCAN", "program": "dft", "energy_above_hull_meV_per_atom": 12, "magnetic_order": "none"}, "notes_on_the_results": {"notes": ["Every transition is moved up by 1.19 eV, which makes the least direct gap 7.47 eV, as in HSE06. The band gap in HSE06 is 7.38 eV, and without phonons nothing is absorbed between the two.", "The transition across r²SCAN's least direct gap, at a point near k = (0, 0.28, 0.5), is weak: its Kane energy 2|p|²/m is 0.76 eV, as a mean over polarisations. The first transition at that point whose mean Kane energy is 1 eV or more lies 1.33 eV higher.", "Some polarisation reaches 1 per μm at 7.47 eV, and at 7.73 eV all of them do, a spread of 0.26 eV. The first polarisation lies at 14° from c and the last along b, 90° apart.", "Up to 14 eV, the mean ε₂, smoothed by 0.1 eV, has a peak of 3.6 at 8.9 eV.", "Spin–orbit coupling, which is left out, narrows the least direct gap by 0.70 eV, and may move the onsets by as much."]}, "run_times": {"this_property": ["HSE06 single point with band energies (11 atoms, 36 k-points, bands at 6 k-points): 11 s on 16 vCPUs (AMD EPYC).", "r²SCAN single point with independent-particle optics (11 atoms, 128 k-points, 104 bands, k·p interpolation between the k-points): 46 s on 4 vCPUs (AMD EPYC).", "r²SCAN single point with independent-particle optics (11 atoms, 128 k-points, 1 k-point for the optics, 33 empty bands): 24 s on 4 vCPUs (AMD EPYC).", "Together these used 7.6 vCPU-minutes."]}}